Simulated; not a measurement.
{"formula": "BaLaFeO4", "space_group": "I4mm", "property": "lattice thermal conductivity", "of": {"temperature_K": 300}, "method": {"name": "harmonic phonons by finite displacements in r²SCAN+U", "program": "Our DFT code for the forces and phonopy 4.13 for the interpolation, with our own scripts for the force constants and sums", "known_error": "In our tests of r²SCAN, 11 of 136 crystals with a measured structure had an imaginary mode, and in 7 crystals whose lowest mode was at 20i to 73i cm⁻¹, VASP's lay within 9 cm⁻¹ of it."}, "notes": ["Its magnetic state has less symmetry than its space group, as has any distortion that comes with it, which can split modes, and where it makes two kinds of one named point, the softer is listed.", "Wavevectors q are in the reciprocal axes of the conventional cell.", "The remaining notes are on the crystal's structure and ground state.", "In our tests on oxides, the gap in r²SCAN with a U missed measured ones by 0.5 eV on average, and was about as often too wide as too narrow.", "r²SCAN+U can choose the wrong magnetic order, or give one to a crystal that really has none."], "caution": "Some of these results are doubtful; see the notes after them.", "values": {"conductivity_W_per_m_K": null}, "structure": {"cell": {"a": 3.951, "c": 12.967}, "sites": [["Ba", "2a", 0, 0, 0], ["La", "2a", 0, 0, 0.2842], ["Fe", "2a", 0, 0, 0.6465], ["O", "2a", 0, 0, 0.4681], ["O", "2a", 0, 0, 0.8045], ["O", "4b", 0, 0.5, 0.1546]], "relaxed_in": "r²SCAN+U (U = 2.5 eV on Fe)", "starting_structure": "a calculated one from the Materials Project"}, "ground_state": {"method": "r²SCAN+U", "program": "our DFT code", "energy_above_hull_meV_per_atom": 33, "magnetic_order": "antiferromagnetic"}, "notes_on_the_results": {"notes": ["No conductivity was calculated, since the Boltzmann equation needs every phonon to be real.", "There are imaginary modes at 3 of the 5 wavevectors that were calculated. The lowest calculated mode is 72i cm⁻¹ at q = (1/2, 1/2, 0). It has 59% of its kinetic energy on O and 41% on La, and moves the atoms mostly perpendicular to c. O moves furthest. So the crystal would distort at 0 K, unless zero-point motion prevents it. Heat can make such a structure stable, which harmonic phonons can't show.", "The remaining notes are on the crystal's structure and ground state.", "Another structure of this formula, one built by analogy with a form of BaLaGaO₄, in space group P2_12_12_1, lies 26 meV per atom below the crystal."]}, "run_times": {"this_property": ["Our DFT code, r²SCAN+U single point, 57 runs (spin-polarised): from 20 s (14 atoms, 128 k-points) to 32 s (28 atoms, 64 k-points) on 16 vCPUs (AMD EPYC), summing to 25 min.", "Our DFT code, PBEsol+U single point, 2 runs (14 atoms, spin-polarised): 14 s (48 k-points) and 23 s (200 k-points) on 4 vCPUs (AMD EPYC).", "Our DFT code, PBEsol+U relaxation (14 atoms, 48 k-points, spin-polarised, 7 steps): 27 s on 4 vCPUs (AMD EPYC).", "Our DFT code, PBEsol+U single point with band energies (14 atoms, 200 k-points, bands at 63 k-points, spin-polarised): 20 s on 16 vCPUs (AMD EPYC).", "Our DFT code, PBEsol+U single point with band energies (14 atoms, 200 k-points, bands at 10 k-points, spin-polarised): 28 s on 4 vCPUs (AMD EPYC).", "Our DFT code, PBEsol+U DFPT permittivity and Born charges with their ground state (14 atoms, 96 k-points, further k-points of its own for the field's response, spin-polarised): 29 s on 16 vCPUs (AMD EPYC).", "phonopy, phonon spectrum and thermal properties from given force constants (7 atoms): 2 s on 4 vCPUs (AMD EPYC).", "phonopy, phonon density of states from given force constants (7 atoms): 2 s on 4 vCPUs (AMD EPYC).", "Together these used 7.1 vCPU-hours."]}}